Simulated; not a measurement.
{"material": "amorphous SiO₂/largely crystalline HfO₂ with an oxide layer of 75% Y and 25% Nb", "family": "dipole layers between amorphous silica and largely crystalline hafnia", "design": {"dopant": "Nb", "codopant": "Y", "share": 75}, "added_cations_1e14_per_cm2": {"Nb": 1.81, "Y": 5.44}, "method": "Learned potentials made this structure. NEP89 quenched the two films, and PET-MAD relaxed them, and then, with every mass set to 25 u, melted the middle of the stack at 5000 K, held it at 3200 K for 4.5 ps, cooled it to 1400 K in 9 ps and then to 100 K, and relaxed it. r²SCAN at 500 eV (PAW, Γ point, dipole correction) then relaxed it for up to 12 steps, towards 0.12 eV/Å. Atoms tagged 0 stayed where the potentials put them, and those tagged 2 moved as one body. The undoped stacks' and crystalline oxides' values were calculated beforehand in the DFT code, with the same PAW files. A threshold shift is the vacuum step of a blank, which is the same stack with a layer of HfO₂, less this stack's.", "check_against_measurements": "This method missed its check: for six elements, differences between mean shifts were 0.32 V off, where 0.25 was allowed and predicting no change gives 0.44. That supports a large change's direction, and not its size. The other quantities are unchecked. No measured shift was compared for Nb. Measured with Y alone, in other stacks: −0.14 V for 0.1 nm of its oxide, and −0.22 V for 0.7 nm (Zheng et al., IEEE Transactions on Electron Devices, 2022).", "limits": "There is no silicon channel, gate metal or fixed charge, and the layer was put at the interface by hand. The potentials have no explicit long-range electrostatics. PET-MAD's energies favour large dipoles more than r²SCAN's do, so it probably exaggerates differences between layers. The slab's free faces can set its gap. The melt's height is fixed by an assumed volume for each oxide, which the added thickness mostly repeats.", "note": "This is one small glass. Its step scatters from glass to glass by 0.6 to 1.2 V, depending on the layer, so only the mean of many is a prediction. A state's shares are as the DFT code divides it among the atoms, and another division would give other shares.", "zero_of_the_shifts": "The blank only adds HfO₂ to HfO₂, which should shift nothing, yet its vacuum step lies 0.26 ± 0.05 V from that of the stack with no layer, for an unknown cause. So the zero of these shifts is unsure by about that much, and those from the blank were mostly more negative than the measured ones.", "threshold_shift_of_all_cells_V": {"mean": -0.374, "standard_error": 0.071, "cells": 128, "mean_from_the_stack_with_no_layer": -0.109}, "r2SCAN": {"vacuum_step_hafnia_less_silica_eV": -1.436, "slab_gap_eV": 3.393, "highest_filled_state_shares": {"O": 0.95, "Si": 0.0, "Hf": 0.05, "Y": 0.0, "Nb": 0.0}, "lowest_empty_state_shares": {"O": 0.31, "Si": 0.0, "Hf": 0.08, "Y": 0.02, "Nb": 0.6}, "threshold_shift_V": 0.409, "largest_force_left_eV_per_angstrom": 0.096, "dopants": {"Nb": {"effective_coordination_number": 4.95, "oxygen_bond_angstrom": 1.963, "share_of_its_oxygens_on_Si": 0.0, "share_of_its_oxygens_on_Hf": 0.92}, "Y": {"effective_coordination_number": 5.27, "oxygen_bond_angstrom": 2.257, "share_of_its_oxygens_on_Si": 0.36, "share_of_its_oxygens_on_Hf": 0.71}}, "Si_O_Si_bridges": 43, "oxygens_on_one_Si": 10, "O_O_bonds": 0}, "structure_from_the_learned_potentials": {"cell_angstrom": [10.5, 10.5, 29.0], "elements": "O Si O Si O O O O O O Si O Si O O O O Si O Si O O O Si O O Si O O O O Si Si Si O O Si O Si O O O O O O O Si Si Si O Si O Si Si O Si O O O O Si O Si Si O O O O O O Si O O Hf O O O O O O O Hf O O Hf O O Hf Hf Hf Hf O O O O O Hf O O O O O Hf O Hf Hf Hf O Hf O Hf Hf O O O Hf O Hf Hf O O O O Hf O O O O O O Hf O O Hf O O Hf O O Hf Hf O O O O Y O Y Y Y Nb O Y O O O O O O O O Nb O O Y O", "tags": "1000110001011011010110111001100111110001110011100010011110000100000001001121121222111222111222112121122121211221121121122122122221122211211222111111111111111111111111", "positions_angstrom": [[1.14, 3.465, 10.096], [8.499, 0.38, 6.397], [6.005, 5.307, 7.989], [9.253, 5.872, 6.932], [7.945, 4.751, 12.24], [7.129, 3.833, 9.743], [2.183, 1.842, 8.178], [8.112, 10.235, 7.84], [0.698, 2.908, 6.258], [6.784, 8.679, 8.971], [9.8, 2.844, 7.105], [8.925, 8.512, 10.437], [1.012, 2.044, 9.3], [5.594, 0.103, 7.371], [0.299, 4.626, 12.508], [6.325, 2.039, 12.305], [1.512, 9.627, 7.846], [4.321, 10.132, 13.697], [10.091, 1.973, 8.441], [8.025, 7.65, 9.331], [4.634, 3.736, 10.012], [7.318, 10.379, 5.385], [6.247, 0.664, 9.909], [4.202, 4.677, 11.28], [4.099, 0.928, 14.634], [7.854, 5.862, 6.1], [1.434, 7.113, 6.083], [2.99, 9.215, 13.961], [2.682, 8.272, 9.825], [1.994, 0.681, 5.817], [9.397, 4.352, 7.471], [1.874, 8.378, 13.149], [0.662, 0.427, 11.868], [0.463, 4.721, 10.88], [5.257, 5.196, 12.409], [5.527, 9.096, 14.171], [5.011, 2.874, 6.182], [5.503, 6.865, 5.882], [4.252, 7.87, 5.89], [7.131, 9.969, 12.027], [1.2, 6.153, 10.584], [1.148, 0.866, 10.383], [9.069, 6.907, 8.196], [4.816, 9.271, 5.174], [9.544, 0.257, 11.764], [3.819, 5.994, 10.388], [7.948, 4.919, 10.62], [2.5, 8.381, 8.238], [2.096, 2.129, 6.573], [8.59, 2.023, 6.375], [2.598, 6.94, 10.737], [5.71, 4.23, 5.601], [5.738, 3.947, 8.866], [8.645, 9.428, 11.745], [7.427, 6.422, 10.225], [6.07, 0.656, 11.567], [8.795, 8.541, 13.132], [1.685, 7.072, 7.702], [0.053, 6.23, 5.964], [9.991, 10.393, 6.091], [1.025, 9.971, 6.316], [3.039, 3.981, 12.122], [6.66, 10.376, 8.553], [6.28, 5.552, 6.388], [3.852, 8.416, 7.357], [5.303, 1.534, 5.3], [3.381, 3.003, 6.148], [5.571, 2.79, 7.727], [1.128, 8.597, 5.488], [1.101, 1.441, 13.008], [5.718, 0.02, 5.748], [2.946, 6.941, 5.397], [1.218, 2.518, 19.134], [7.518, 6.083, 16.207], [6.45, 9.137, 22.006], [7.875, 0.68, 15.039], [6.911, 0.15, 17.952], [6.447, 3.89, 22.008], [2.38, 7.874, 18.698], [8.2, 3.564, 23.818], [8.199, 8.816, 23.819], [4.697, 5.004, 22.301], [2.534, 0.223, 17.968], [1.182, 0.018, 20.131], [9.931, 1.417, 19.62], [9.948, 9.138, 22.003], [1.206, 1.122, 23.766], [8.198, 10.253, 22.293], [4.167, 7.873, 17.258], [2.948, 1.256, 19.673], [0.996, 6.621, 15.905], [9.951, 1.164, 21.812], [4.7, 1.122, 23.765], [2.946, 3.891, 22.008], [0.825, 8.602, 16.642], [10.23, 2.84, 16.891], [4.7, 10.252, 22.294], [4.668, 0.085, 20.196], [1.197, 3.562, 23.826], [3.02, 7.055, 15.783], [5.701, 2.325, 16.442], [6.449, 6.414, 21.816], [2.948, 7.668, 23.398], [8.149, 5.13, 20.211], [2.948, 2.415, 23.393], [4.704, 4.051, 16.954], [9.949, 2.418, 23.394], [0.493, 5.51, 17.678], [7.503, 9.368, 14.594], [1.194, 8.815, 23.82], [1.198, 5.003, 22.3], [8.323, 9.194, 18.244], [4.848, 7.272, 19.074], [2.951, 1.168, 21.806], [8.164, 10.354, 20.15], [3.079, 6.092, 19.668], [4.694, 3.562, 23.822], [6.433, 5.984, 19.564], [6.411, 1.095, 19.602], [9.952, 3.887, 22.007], [8.192, 1.125, 23.763], [1.3, 5.335, 20.218], [1.205, 6.375, 23.77], [1.197, 10.254, 22.293], [7.787, 7.202, 18.536], [2.953, 6.418, 21.814], [2.947, 9.142, 22.011], [9.948, 6.414, 21.816], [8.2, 6.374, 23.771], [9.508, 4.87, 10.218], [4.158, 1.036, 16.638], [6.447, 1.165, 21.807], [4.7, 8.812, 23.819], [6.45, 7.666, 23.398], [3.165, 4.987, 17.969], [8.178, 2.268, 19.086], [9.949, 7.67, 23.395], [4.71, 5.009, 20.234], [8.041, 8.572, 16.308], [6.447, 2.417, 23.391], [8.2, 5.004, 22.298], [4.699, 6.371, 23.775], [0.855, 7.413, 13.961], [9.481, 6.315, 15.533], [4.784, 4.618, 15.077], [7.98, 2.16, 16.639], [10.121, 8.356, 19.104], [9.216, 6.29, 13.373], [4.795, 6.674, 14.206], [6.467, 3.759, 13.611], [1.24, 3.733, 17.287], [4.648, 9.658, 16.804], [9.896, 6.221, 19.555], [2.849, 7.348, 12.31], [9.908, 0.146, 18.052], [7.103, 6.525, 14.286], [6.344, 4.916, 17.826], [4.584, 2.102, 18.722], [5.632, 6.967, 16.314], [1.134, 9.375, 12.137], [2.872, 2.729, 16.637], [1.112, 9.297, 18.303], [7.685, 4.131, 15.554], [4.639, 0.032, 12.14], [1.762, 3.356, 13.616], [1.41, 4.61, 15.478]]}, "structure_after_r2SCAN": {"cell_angstrom": [10.5, 10.5, 29.0], "elements": "O Si O Si O O O O O O Si O Si O O O O Si O Si O O O Si O O Si O O O O Si Si Si O O Si O Si O O O O O O O Si Si Si O Si O Si Si O Si O O O O Si O Si Si O O O O O O Si O O Hf O O O O O O O Hf O O Hf O O Hf Hf Hf Hf O O O O O Hf O O O O O Hf O Hf Hf Hf O Hf O Hf Hf O O O Hf O Hf Hf O O O O Hf O O O O O O Hf O O Hf O O Hf O O Hf Hf O O O O Y O Y Y Y Nb O Y O O O O O O O O Nb O O Y O", "tags": "1000110001011011010110111001100111110001110011100010011110000100000001001121121222111222111222112121122121211221121121122122122221122211211222111111111111111111111111", "positions_angstrom": [[1.164, 3.449, 10.057], [8.499, 0.38, 6.397], [6.005, 5.307, 7.989], [9.253, 5.872, 6.932], [7.996, 4.68, 12.154], [7.144, 3.829, 9.707], [2.183, 1.842, 8.178], [8.112, 10.235, 7.84], [0.698, 2.908, 6.258], [6.767, 8.681, 8.97], [9.8, 2.844, 7.105], [8.946, 8.534, 10.352], [1.013, 2.024, 9.284], [5.594, 0.103, 7.371], [0.312, 4.533, 12.444], [6.279, 1.978, 12.233], [1.512, 9.627, 7.846], [4.281, 10.044, 13.501], [10.091, 1.973, 8.441], [8.02, 7.656, 9.304], [4.622, 3.673, 9.974], [7.318, 10.379, 5.385], [6.261, 0.702, 9.862], [4.216, 4.658, 11.198], [4.186, 0.874, 14.401], [7.854, 5.862, 6.1], [1.434, 7.113, 6.083], [2.88, 9.277, 13.836], [2.711, 8.272, 9.814], [1.994, 0.681, 5.817], [9.397, 4.352, 7.471], [1.864, 8.328, 13.03], [0.659, 0.343, 11.794], [0.491, 4.702, 10.835], [5.334, 5.167, 12.245], [5.445, 8.947, 13.918], [5.011, 2.874, 6.182], [5.503, 6.865, 5.882], [4.252, 7.87, 5.89], [7.126, 9.931, 11.948], [1.234, 6.141, 10.59], [1.162, 0.831, 10.338], [9.069, 6.907, 8.196], [4.816, 9.271, 5.174], [9.534, 0.265, 11.693], [3.834, 5.959, 10.28], [7.982, 4.914, 10.556], [2.5, 8.381, 8.238], [2.096, 2.129, 6.573], [8.59, 2.023, 6.375], [2.642, 6.917, 10.684], [5.71, 4.23, 5.601], [5.738, 3.947, 8.866], [8.656, 9.426, 11.666], [7.45, 6.427, 10.219], [6.046, 0.608, 11.49], [8.821, 8.507, 13.019], [1.685, 7.072, 7.702], [0.053, 6.23, 5.964], [9.991, 10.393, 6.091], [1.025, 9.971, 6.316], [3.057, 4.021, 12.074], [6.66, 10.376, 8.553], [6.28, 5.552, 6.388], [3.852, 8.416, 7.357], [5.303, 1.534, 5.3], [3.381, 3.003, 6.148], [5.571, 2.79, 7.727], [1.128, 8.597, 5.488], [1.143, 1.288, 12.97], [5.718, 0.02, 5.748], [2.946, 6.941, 5.397], [1.305, 2.339, 18.869], [7.576, 6.016, 16.012], [6.524, 8.934, 21.693], [7.844, 0.532, 14.832], [6.98, 0.007, 17.67], [6.521, 3.688, 21.694], [2.422, 7.708, 18.396], [8.274, 3.362, 23.505], [8.274, 8.613, 23.506], [4.772, 4.802, 21.988], [2.636, 0.039, 17.672], [1.251, -0.163, 19.829], [10.016, 1.247, 19.33], [10.022, 8.936, 21.69], [1.28, 0.919, 23.453], [8.272, 10.051, 21.98], [4.225, 7.794, 17.004], [3.034, 1.066, 19.382], [1.063, 6.485, 15.698], [10.026, 0.961, 21.498], [4.774, 0.919, 23.452], [3.02, 3.689, 21.695], [0.883, 8.508, 16.329], [10.316, 2.714, 16.652], [4.774, 10.05, 21.98], [4.749, -0.107, 19.884], [1.271, 3.36, 23.513], [3.076, 6.973, 15.542], [5.787, 2.228, 16.212], [6.523, 6.212, 21.503], [3.022, 7.466, 23.084], [8.213, 4.952, 19.903], [3.022, 2.213, 23.08], [4.783, 3.935, 16.715], [10.023, 2.215, 23.081], [0.565, 5.373, 17.435], [7.433, 9.238, 14.4], [1.268, 8.613, 23.507], [1.273, 4.8, 21.987], [8.395, 9.054, 17.964], [4.893, 7.12, 18.806], [3.025, 0.966, 21.492], [8.239, 10.175, 19.852], [3.136, 5.939, 19.377], [4.768, 3.36, 23.508], [6.489, 5.846, 19.296], [6.484, 0.943, 19.307], [10.026, 3.685, 21.694], [8.266, 0.923, 23.45], [1.365, 5.144, 19.922], [1.279, 6.172, 23.456], [1.272, 10.052, 21.979], [7.841, 7.066, 18.281], [3.027, 6.216, 21.5], [3.021, 8.94, 21.698], [10.022, 6.211, 21.503], [8.275, 6.171, 23.458], [9.546, 4.905, 10.159], [4.25, 0.915, 16.384], [6.521, 0.962, 21.494], [4.774, 8.609, 23.506], [6.524, 7.463, 23.085], [3.195, 4.802, 17.711], [8.261, 2.1, 18.81], [10.023, 7.468, 23.082], [4.776, 4.842, 19.927], [8.072, 8.406, 16.067], [6.521, 2.214, 23.078], [8.275, 4.801, 21.985], [4.773, 6.169, 23.462], [0.871, 7.297, 13.774], [9.543, 6.209, 15.358], [4.835, 4.523, 14.868], [8.057, 2.057, 16.376], [10.188, 8.188, 18.796], [9.258, 6.24, 13.213], [4.833, 6.592, 13.982], [6.513, 3.69, 13.478], [1.336, 3.59, 17.072], [4.787, 9.55, 16.502], [9.956, 6.063, 19.266], [2.94, 7.343, 12.245], [9.98, -0.0, 17.753], [7.155, 6.491, 14.107], [6.42, 4.793, 17.562], [4.652, 1.957, 18.469], [5.67, 6.857, 16.107], [1.07, 9.262, 11.992], [2.926, 2.581, 16.373], [1.164, 9.15, 17.998], [7.768, 4.045, 15.336], [4.599, -0.048, 11.947], [1.798, 3.224, 13.497], [1.511, 4.507, 15.279]]}, "run_times": ["melt and quench of 2 cells with the learned potential PET-MAD, 64 runs (166 atoms): 2,129 to 5,341 s each on 4 vCPUs (AMD EPYC, Intel Xeon).", "r²SCAN relaxation, 128 runs (166 atoms): 112 to 781 s each on 16 vCPUs (AMD EPYC, Intel Xeon).", "HSE06 single point, 4 runs (166 atoms): 390 to 720 s each on 16 vCPUs (AMD EPYC, Intel Xeon)."]}